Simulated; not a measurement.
{"formula": "Mn2Au8Zn", "space_group": "C2/m", "property": "altermagnetism and spin splitting", "method": {"name": "r²SCAN", "program": "dft", "known_error": "Its classing of a given order agreed with a second analysis for all 137 antiferromagnets in our tests, so it is as sure as the calculated order and structure."}, "notes": ["In the calculated order, spins are opposed in all of the Mn–Mn pairs at 3.04 Å and in none at 4.12 Å. The real crystal's pattern can be another.", "The values leave out spin–orbit coupling.", "The remaining notes are on the crystal's structure and ground state.", "r²SCAN can give a metal moments that are too large, or that the real one lacks, and can choose the wrong order."], "structure": {"cell": {"a": 14.489, "b": 4.117, "c": 6.529, "beta": 108.09}, "sites": [["Mn", "4i", 0.2769, 0, 0.3575], ["Au", "4i", 0.0982, 0, 0.4439], ["Au", "4i", 0.179, 0, 0.9093], ["Au", "4i", 0.3593, 0, 0.8124], ["Au", "4i", 0.456, 0, 0.2722], ["Zn", "2a", 0, 0, 0]], "relaxed_in": "r²SCAN", "starting_structure": "a calculated one from the Alexandria database"}, "values": {"is_altermagnet": false, "largest_spin_moment_within_a_sphere_μB": 4.25}, "ground_state": {"method": "r²SCAN", "program": "dft", "energy_above_hull_meV_per_atom": 26, "magnetic_order": "antiferromagnetic"}, "notes_on_the_results": {"notes": ["It isn't an altermagnet, since an inversion takes one spin's atoms to the other's, which makes the two spins' bands the same at every k-point. None of the orders that were searched is one."]}}